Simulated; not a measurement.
{"material": "A free film of layered hexagonal (P6₃/mmc) AlN with (0001) faces, 9 layers of cations thick, at its crystal's own lattice, bare", "series": ["A free film of layered hexagonal (P6₃/mmc) AlN with (0001) faces, at its crystal's own lattice, bare. What changes is the thickness."], "method": "Plane-wave PAW DFT in VASP 6.6.1, with static nuclei and a 600 eV cutoff, on a neutral periodic film of Al9N9 with 14 Å of vacuum and a dipole correction. It was cut from the crystal's r²SCAN+rVV10 structure (indexed on a cell of 3.288, 3.288 and 4.123 Å at 90.0°, 90.0° and 120.0°), with a face of 3.288 × 3.288 Å at 60.0°. Energies are on a 5×5 k-mesh. Levels are on a 4×4 one with Γ, which can miss a band's edge, and so are HSE06's energies, as differences from r²SCAN+rVV10's. One-shot HSE06 is HSE06's energy and levels on r²SCAN+rVV10's orbitals, without self-consistency. There is no vibrational energy, substrate or electrode. The learned potential PET-MAD, with an electrostatic term of ours, relaxed 114 arrangements of a face on 1 cut between the layers of cations, with the inside held, and then 10 whole films. With its steps, r²SCAN+rVV10 relaxed 1 structure. No larger cell was searched, and no other phase unless the film fell into it. Every atom was free, with no symmetry. The other functionals' values are single points on that structure and on its crystal's. By our own marks, a film keeps its phase if at most a twentieth of its middle layers' bonds break, as few are new, and as vectors they lie within 0.28 Å of the crystal's on average. A bond that moves by over 1.2 Å counts as broken.", "known_errors": ["r²SCAN+rVV10's bare surface energies, as means over Wulff shapes, against 17 measured on oxides, nearly all by calorimetry on powders: 28% off on average (our mark is 25%), and 7 are too large in size; the changes between them are 79% off (mark 50%), and 37 of 49 go the right way. This missed our marks. The measurements disagree too: monoclinic ZrO2 has 3.45 J/m² by its heat of solution (Radha et al., 2009), and 1.93 by that of adsorbing water (Drazin and Castro, 2015).", "r²SCAN+rVV10's shifts of the outer atoms, against 18 from diffraction on TiO2, Al2O3, MgO and ZnO: 64% off on average (our mark is 40%), and 12 are too large in size; 16 of 18 have the right sign. This missed our marks.", "The crystals' ionisation energies in HSE06, one-shot or self-consistent, against 9 from photoemission on oxides and GaN: 7% off on average (our mark is 10%), and 3 are too large in size; the changes between them are 71% off (mark 50%), and 24 of 27 go the right way. This missed our marks.", "A search with twice the effort, from another seed, found a lower form, by over 0.02 J/m², in 0 of 40 bare films that keep their phase. The largest gain was 0.00 J/m², or 0% of their mean surface energy.", "The records give the forms so found, but a film with no such start may have missed as much.", "In PBEsol, Quantum ESPRESSO's energies for each area differ from VASP's by 1.1% on average, in 82 of our bare films.", "On average over the 39 of our bare AlN films that had both, one-shot HSE06 differs from self-consistent HSE06 by 0.2% in the energy for each area, +0.12 eV (+1.9%) in the ionisation energy and +0.01 eV (+0.3%) in the gap."], "thickness_at_the_crystal's_density_nm": 1.86, "r²SCAN+rVV10_phase": "Of the 25 bonds that its middle has as cut, it has broken 0, and it has made 0 new. As vectors they lie 0.00 Å from the crystal's. The coordination there is 4.7. So it keeps its phase.", "energies": {"about": "The film's energy over that of its crystal, for the area of its two faces, so it's their mean.", "surface_energy_J_per_m2": {"r²SCAN+rVV10": 1.177, "r²SCAN": 0.961, "PBEsol": 0.955, "LDA": 1.113, "one-shot HSE06": 0.885, "HSE06": 0.884, "spread_as_percent_of_the_main_value": 25}, "the_compound's_usual_phase": "wurtzite (P6₃mc)", "the_film's_energy_over_that_phase's_crystal_meV_per_cation": {"r²SCAN+rVV10": 364.7, "r²SCAN": 346.6, "PBEsol": 307.6, "LDA": 322.4, "one-shot HSE06": 342.3, "HSE06": 342.5}, "its_own_crystal's_part_of_that_meV_per_cation": {"r²SCAN+rVV10": 211.8, "r²SCAN": 221.8, "PBEsol": 183.6, "LDA": 177.8, "one-shot HSE06": 227.3, "HSE06": 227.8}}, "r²SCAN+rVV10_stress": {"about": "The film's stress beyond its crystal's, as the mean of its two faces. It's positive where a face would shrink, and x is along the cell's first axis.", "surface_stress_N_per_m": {"xx": 4.58, "yy": 4.58, "xy": 0.0}}, "levels_eV": {"the_top's_vacuum_over_the_bottom's": {"r²SCAN+rVV10": 0.0, "r²SCAN": 0.0, "PBEsol": 0.0, "LDA": 0.0, "HSE06": 0.0}, "about_the_edges": "Against the vacuum beside each face. The film's own edges are its last filled and first empty levels, wherever in the film they lie. The crystal's edges are those of the bulk, placed by the mean potential at the middle layers' cations, so they leave out surface states and confinement.", "the_film's_own_edges": {"r²SCAN+rVV10": {"top": {"ionisation_energy": 5.34, "electron_affinity": 1.53}, "bottom": {"ionisation_energy": 5.34, "electron_affinity": 1.53}, "gap": 3.81}, "one-shot HSE06": {"top": {"ionisation_energy": 5.89, "electron_affinity": 1.44}, "bottom": {"ionisation_energy": 5.89, "electron_affinity": 1.44}, "gap": 4.45}, "HSE06": {"top": {"ionisation_energy": 5.77, "electron_affinity": 1.33}, "bottom": {"ionisation_energy": 5.77, "electron_affinity": 1.34}, "gap": 4.43}}, "the_crystal's_edges": {"r²SCAN+rVV10": {"top": {"ionisation_energy": 5.04, "electron_affinity": 0.98}, "bottom": {"ionisation_energy": 5.04, "electron_affinity": 0.98}, "gap": 4.06}, "one-shot HSE06": {"top": {"ionisation_energy": 5.6, "electron_affinity": 0.86}, "bottom": {"ionisation_energy": 5.6, "electron_affinity": 0.86}, "gap": 4.74}, "HSE06": {"top": {"ionisation_energy": 5.48, "electron_affinity": 0.68}, "bottom": {"ionisation_energy": 5.48, "electron_affinity": 0.68}, "gap": 4.8}}}, "r²SCAN+rVV10_structure": {"about": "Coordinations are Hoppe's effective ones, with their weighted bond lengths. An anion's charge is Bader's, with its hydrogens'. A face's anions are those down to 1.2 Å under its outer layer of cations.", "space_group_within_0.05_A": "P-6m2", "its_cut_leaves_two_like_faces": true, "the_crystal": {"coordination": 4.7, "bond_A": 1.943, "bader_charge_e": 2.45, "anions": ["2 N on 5 cations at 1.96 Å, -2.45 e"]}, "layers_of_cations_from_the_top": {"coordination": [3.9, 4.6, 4.7, 4.7, 4.7, 4.7, 4.7, 4.6, 3.9], "bond_A": [1.922, 1.946, 1.943, 1.943, 1.943, 1.943, 1.943, 1.946, 1.922], "bader_charge_e": [2.41, 2.45, 2.45, 2.45, 2.45, 2.45, 2.45, 2.45, 2.41]}, "spacings_between_them_A": [2.002, 2.073, 2.06, 2.061, 2.061, 2.06, 2.073, 2.002], "their_changes_from_the_crystal's_percent": [-2.9, 0.6, -0.1, 0.0, 0.0, -0.1, 0.6, -2.9], "each_face's_anions_and_any_foreign_ones_inside": {"top": ["1 N on 4 cations at 1.95 Å, -2.40 e"], "bottom": ["1 N on 4 cations at 1.95 Å, -2.40 e"]}, "cell_A": [[3.288, 0.0, 0.0], [1.644, 2.848, 0.0], [0.0, 0.0, 30.6]], "fractional_positions": {"N": "0.6669 0.6689 0.7708; 0.3335 0.3354 0.7019; 0.6668 0.6685 0.6348; 0.3335 0.3348 0.5673; 0.6668 0.6677 0.5000; 0.3335 0.3340 0.4327; 0.6668 0.6670 0.3652; 0.3335 0.3334 0.2981; 0.6668 0.6666 0.2292", "Al": "0.3336 0.3356 0.7679; 0.6669 0.6688 0.7024; 0.3335 0.3352 0.6347; 0.6668 0.6681 0.5674; 0.3335 0.3344 0.5000; 0.6668 0.6673 0.4326; 0.3335 0.3336 0.3653; 0.6668 0.6667 0.2976; 0.3335 0.3333 0.2321"}}, "run_times": ["a crystal's r²SCAN+rVV10 relaxation in VASP, with steps from PET-MAD, 2 runs (4 atoms): 147 to 162 s each on 8 vCPUs (AMD EPYC).", "a search of the faces with the learned potential PET-MAD, 2 runs (18 atoms): 71 to 116 s each on 16 vCPUs (AMD EPYC).", "a film's r²SCAN+rVV10 relaxation in VASP, with steps from PET-MAD (18 atoms): 296 s on 16 vCPUs (AMD EPYC).", "a film's single points in VASP, in r²SCAN+rVV10, r²SCAN, PBEsol and the LDA, with Bader's charges by critic2 (18 atoms): 257 s on 16 vCPUs (AMD EPYC).", "a film's one-shot HSE06 single point in VASP, after one in r²SCAN+rVV10 (18 atoms): 261 s on 8 vCPUs (AMD EPYC).", "a film's HSE06 single point in VASP, after one in r²SCAN+rVV10 (18 atoms): 639 s on 16 vCPUs (AMD EPYC).", "a crystal's single points in VASP, in r²SCAN+rVV10, r²SCAN, PBEsol and the LDA, with Bader's charges by critic2, 3 runs (4 atoms): 115 to 229 s each on 8 vCPUs (AMD EPYC).", "a crystal's one-shot HSE06 single point in VASP, after one in r²SCAN+rVV10, 3 runs (4 atoms): 44 to 73 s each on 8 vCPUs (AMD EPYC).", "a crystal's HSE06 single point in VASP, after one in r²SCAN+rVV10, 2 runs (4 atoms): 119 to 232 s each on 16 vCPUs (AMD EPYC, Intel Xeon).", "a crystal's HSE06 single point in VASP, after one in r²SCAN+rVV10 (4 atoms): 219 s on 32 vCPUs (AMD EPYC)."]}